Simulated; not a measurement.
{"formula": "C16H12", "space_group": "P2_1/c", "property": "band gap under pressure", "method": {"name": "r²SCAN+rVV10, from cells of slightly less and more volume with the shape and atoms relaxed, at 0 K", "program": "dft", "known_error": "In our tests of r²SCAN on nine mostly stiff crystals without moments, the gap's dE/d ln V was on average 1.0 eV from the measured one and its dE/dP 7 meV per GPa, though a soft crystal's error per GPa can be many times that."}, "notes": ["Its molecules, chains or layers are only weakly bound to one another, so the modulus, and any slope per GPa, is rough.", "The remaining notes are on the crystal's structure and ground state.", "In a crystal of molecules, the gap in r²SCAN+rVV10 was typically 35 to 45% narrower than by G₀W₀ in our tests."], "caution": "Some of these results are doubtful; see the notes after them.", "values": {"gap_slope_with_pressure_meV_per_GPa": -74.0, "gap_slope_with_log_volume_eV": 0.86, "least_direct_gap_slope_with_log_volume_eV": 0.51, "hydrostatic_bulk_modulus_GPa": 11.6}, "structure": {"cell": {"a": 12.077, "b": 5.077, "c": 8.672, "beta": 101.07}, "sites": [["C", "4e", 0.0506, 0.0414, 0.0371], ["C", "4e", 0.0902, 0.2615, 0.1576], ["C", "4e", 0.1682, 0.536, 0.5426], ["C", "4e", 0.2082, 0.1604, 0.153], ["C", "4e", 0.2399, 0.7104, 0.4868], ["C", "4e", 0.3212, 0.193, 0.2146], ["C", "4e", 0.3548, 0.6773, 0.5482], ["C", "4e", 0.3944, 0.0185, 0.1586], ["H", "4e", 0.0623, 0.241, 0.2696], ["H", "4e", 0.0725, 0.037, 0.615], ["H", "4e", 0.2112, 0.6361, 0.9017], ["H", "4e", 0.3524, 0.1579, 0.8016], ["H", "4e", 0.4152, 0.6924, 0.009], ["H", "4e", 0.4845, 0.0359, 0.2023]], "relaxed_in": "r²SCAN+rVV10", "starting_structure": "a measured one from the Crystallography Open Database"}, "ground_state": {"method": "r²SCAN+rVV10", "program": "dft", "energy_above_hull_meV_per_atom": 252, "band_gap_eV": 2.78, "magnetic_order": "none"}, "notes_on_the_results": {"notes": ["With 2% less and more volume (steps of 0.02 in ln V), and the shape and atoms relaxed, the pressure changes by +0.25 and −0.21 GPa, which is a bulk modulus of 11.6 GPa. Each 1% of volume changes a by 0.21%, b by 0.42% and c by 0.39%, and the angles too.", "The r²SCAN+rVV10 gap changes by −18 meV when squeezed and by +17 meV when stretched, so dE/d ln V is 0.86 eV and dE/dP is −74.0 meV per GPa.", "The least direct gap changes by −10 meV when squeezed and by +10 meV when stretched, so its dE/d ln V is 0.51 eV and its dE/dP is −44.3 meV per GPa.", "A slope of under 1 eV in the volume is within the method's error, so even its sign is unsure.", "The remaining notes are on the crystal's structure and ground state.", "Its volume ends 7% smaller than in the measured structure from which it began. The calculation leaves out thermal and zero-point expansion."]}, "run_times": {"this_property": ["r²SCAN+rVV10 relaxation in a fixed cell, 9 runs (56 atoms, 80 k-points): from 14 s (2 steps) to 60 s (8 steps) on 16 vCPUs, summing to 4.3 min.", "r²SCAN+rVV10 single point with band energies, 3 runs (56 atoms, 18 k-points, bands at 34 k-points): 7 to 10 s each on 16 vCPUs (AMD EPYC), summing to 25 s.", "Together these used 75 vCPU-minutes."]}}